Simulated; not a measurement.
{"formula": "Tm2S3", "space_group": "Ia-3", "property": "a U for most anions' p and metals' d shells, and the gap", "method": {"name": "ACBN0, starting from the crystal as relaxed in r²SCAN", "program": "Octopus 16.4; Quantum ESPRESSO 7.5", "run_in": "PBEsol+U by ACBN0", "as_run": ["Octopus calculated a U, less its J, for each shell below, from its own orbitals and occupations by ACBN0, self-consistently in PBEsol, without spin or spin–orbit coupling and with no atom moved."], "by_quantity": ["band gap: PBEsol with ACBN0's U's"], "in_general": "ACBN0 gives most anions' p shells and most metals' filled or filling d shells a U, from their Hartree–Fock energy, self-consistently in PBEsol without spin–orbit coupling. Its orbitals aren't orthogonalised, which can change gaps by 1 eV. A magnet starts from its ground state's order, and its orbitals' states aren't searched. On 67 crystals, four magnetic, our tests missed measured gaps by 0.5 eV on average, and by up to 2.4. Octopus calculates the U's and the bands, and Quantum ESPRESSO checks the gap with the same U's. Our own scripts read the gaps from them.", "caveats": ["Our PAW files hold the 4f electrons of Tm in the core, as those of a trivalent ion, so its 4f moments and levels are left out unless a method treats that shell by name."]}, "notes": ["Octopus calculated a U, less its J, for each shell below, from its own orbitals and occupations by ACBN0, self-consistently in PBEsol, without spin or spin–orbit coupling and with no atom moved.", "Hubbard U: S 3p 5.26 eV. No other shell gets one. A state counts towards a U by its share on that shell, so the U is smaller, often by half, where the shell's band mixes with another.", "The band edges were sought on the k-mesh, and at the ground state's own edges and nearest valleys.", "The 4f electrons of Tm are held in the core, so their levels are left out of the gap.", "The pseudopotential of Tm was made with PBE."], "values": {"band_gap_by_ACBN0_in_eV": 3.46, "mean_U_of_the_most_electronegative_anion's_p_shell_by_ACBN0_in_eV": 5.3}, "structure": {"cell": {"a": 12.488}, "sites": [["Tm", "8a", 0, 0, 0], ["Tm", "24d", 0.2981, 0, 0.25], ["S", "48e", 0.0892, 0.1434, 0.6335]], "relaxed_in": "r²SCAN", "starting_structure": "a measured one from the Crystallography Open Database"}, "notes_on_the_results": {"notes": ["Band gap: those U's give 3.46 eV (Quantum ESPRESSO, which checks it, gives 3.49 eV). It is direct. In plain PBEsol, on the same structure, the gap is 2.15 eV."]}, "run_times": {"this_calculation": ["Octopus, PBEsol ACBN0 self-consistent DFT+U ground state with a second run without U (40 atoms, 2×2×2 k-mesh, 64×64×64 real-space grid): 3.5 h on 32 vCPUs (Intel Xeon)."]}}